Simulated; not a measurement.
{"formula": "Ba2H3Cl", "space_group": "P-3m1", "property": "band gap", "method": {"name": "HSE06, without phonons or spin–orbit coupling, but for the values that name the coupling", "program": "dft", "known_error": "In our tests on 150 semiconductors to which it gave 1 to 4 eV, HSE06 missed the measured gap by 0.3 eV on average, and was up to about 1 eV too narrow in ionic ones."}, "values": {"band_gap_eV": 3.04, "gap_type": "indirect", "valence_top_at": "A", "conduction_bottom_at": "L", "least_direct_gap_eV": 3.49, "least_direct_gap_at": "A", "band_gap_with_spin_orbit_eV": 3.04}, "structure": {"cell": {"a": 4.427, "c": 7.289}, "sites": [["Ba", "2d", "1/3", "2/3", 0.2064], ["H", "1a", 0, 0, 0], ["H", "2d", "1/3", "2/3", 0.8407], ["Cl", "1b", 0, 0, 0.5]], "relaxed_in": "r²SCAN", "starting_structure": "a calculated one, made by putting other elements into a structure from the Materials Project or the Crystallography Open Database and relaxing it with the learned potential PET-OMat"}, "ground_state": {"method": "r²SCAN", "program": "dft", "energy_above_hull_meV_per_atom": 3, "band_gap_eV": 2.56, "magnetic_order": "none"}, "notes_on_the_results": {"notes": ["Spin–orbit coupling doesn't change the gap in r²SCAN on this structure, and so is taken not to change HSE06's."]}, "run_times": {"this_property": ["HSE06 single point with band energies (6 atoms, 100 k-points, bands at 1 k-point): 6 s on 16 vCPUs (AMD EPYC).", "r²SCAN+SOC single point with band energies (6 atoms, 100 k-points, with a search for the band edges over many further k-points): 3 s on 16 vCPUs (AMD EPYC).", "Together these used 2.4 vCPU-minutes.", "Of these, the runs added for a study of the band edges with spin–orbit coupling (methods run: r²SCAN+SOC) used 48 vCPU-seconds.", "A calculation may also rest on runs that weren't added for it."]}}